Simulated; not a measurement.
{"formula": "Ca3MgPa2N6", "space_group": "C2/m", "property": "effective masses", "method": {"name": "r²SCAN without spin–orbit coupling or phonons, as the bare bands' conductivity masses, averaged over each edge's carriers at 300 K", "program": "The DFT code and BoltzTraP2 26.3.1", "known_error": "We have no test on f bands, whose masses depend strongly on the functional."}, "notes": ["A carrier's mass is the harmonic mean over directions.", "The distance to the next band is the least at one k-point, among the states within 0.1 eV of the edge.", "In reality an actinide's 5f bands are much changed by spin–orbit coupling and by correlation, which are left out, so the figures for any edge that is made of them are only a rough guide.", "Coordinates of k are in the reciprocal axes of the conventional cell.", "The remaining notes are on the crystal's structure and ground state.", "Few compounds of Pa have been made, so a missing competing phase is likelier than usual.", "The gap in r²SCAN is typically 20 to 30% too narrow, by our tests.", "With spin–orbit coupling a gap in r²SCAN is usually too narrow, so it needn't be nearer the real one than the gap without."], "structure": {"cell": {"a": 14.812, "b": 3.538, "c": 6.947, "beta": 104.7}, "sites": [["Ca", "2a", 0, 0, 0], ["Ca", "4i", 0.34, 0, 0.6661], ["Mg", "2c", 0, 0, 0.5], ["Pa", "4i", 0.3401, 0, 0.1839], ["N", "4i", 0.1627, 0, 0.6013], ["N", "4i", 0.1762, 0, 0.0586], ["N", "4i", 0.49, 0, 0.2511]], "relaxed_in": "r²SCAN", "starting_structure": "a calculated one from the Alexandria database"}, "values": {"electron_mass_mₑ": 0.89, "electron_masses_by_direction_mₑ": {"along c": 0.52, "along b": 0.83, "normal to the bc plane": 4.9}, "electron_density_of_states_mass_mₑ": 1.2, "effective_density_of_conduction_states_at_300_K_per_cm3": 3.2e+19, "conduction_bottom_at": "zone-boundary point k = (1, 0, 0)", "distance_to_the_next_conduction_band_eV": 0.26, "hole_mass_mₑ": 1.6, "hole_masses_by_direction_mₑ": {"at 3° from the normal to the bc plane": 0.66, "along b": 5.3, "at 3° from c": 5.9}, "hole_density_of_states_mass_mₑ": 2.7, "effective_density_of_valence_states_at_300_K_per_cm3": 1.1e+20, "valence_top_at": "zone-boundary point k = (1, 0, −0.5)", "distance_to_the_next_valence_band_eV": 0.41}, "ground_state": {"method": "r²SCAN", "program": "dft", "energy_above_hull_meV_per_atom": 46, "magnetic_order": "none"}, "run_times": {"this_property": ["r²SCAN single point with band energies (12 atoms, 60 k-points, bands at 86 k-points): 19 s on 4 vCPUs (Intel Xeon).", "r²SCAN single point with band energies, 4 runs (12 atoms, 60 k-points): from 9 s (bands at 261 k-points) to 14 s (bands at 320 k-points) on 16 vCPUs, summing to 48 s.", "BoltzTraP2, band interpolation and Boltzmann transport (12 atoms, 4 bands, 603 irreducible k-points): 6 s on 4 vCPUs (AMD EPYC).", "Together these used 14 vCPU-minutes."]}}